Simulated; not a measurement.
{"formula": "Ta3Pd2", "space_group": "I4/mmm", "property": "surface energy and work function", "of": {"face": "(1 0 3)", "termination": "half a plane of Ta, with Ta at 0.49 Å and Pd at 1.12 Å beneath it as cut"}, "method": {"name": "r²SCAN on a slab", "program": "dft", "known_error": "In our r²SCAN tests, work functions were 0.2 eV too low on average and up to 0.7 (37 faces of 16 crystals), and five elements' mean surface energies within 21% of measurement; compounds' are untested."}, "notes": ["The surface stress is rough: in our test on one face of a metal, it went from 0.8 to 1.9 N/m with the mesh and the thickness.", "The cut leaves half of one plane on each side, and a face that ends in a whole plane can have very different values.", "The cut breaks 23.2 Ta–Pd (2.71 to 3.08 Å), 23.2 Ta–Ta (2.86 to 3.28 Å) and 6.6 Pd–Pd (2.82 Å) bonds per nm², for the two new faces together.", "The slab is bare and stoichiometric. A learned potential (PET-OMat) chose its cut and starting positions, from which r²SCAN relaxed it. A reconstruction may have been missed, and no other thickness was tried.", "The values leave out spin–orbit coupling."], "structure": {"cell": {"a": 3.279, "c": 15.525}, "sites": [["Ta", "2a", 0, 0, 0], ["Ta", "4e", 0, 0, 0.3923], ["Pd", "4e", 0, 0, 0.1984]], "relaxed_in": "r²SCAN", "starting_structure": "a calculated one from the Open Quantum Materials Database", "slab": {"atoms": 60, "thickness_A": 16.6, "surface_cell": {"a": 3.28, "b": 18.38, "gamma": 90.0}}}, "values": {"surface_energy_J_per_m2": 2.62, "work_function_eV": 3.96, "tensile_surface_stress_averaged_over_directions_N_per_m": 2.2, "outer_atoms_move_out_from_slab_middle_A": {"Ta": -0.25}}, "ground_state": {"method": "r²SCAN", "program": "dft", "energy_above_hull_meV_per_atom": 2, "magnetic_order": "none"}, "notes_on_the_results": {"notes": ["Another cut of this face gives 2.63 J/m², as the mean of its two sides."]}, "run_times": {"this_property": ["The learned potential PET-OMat, first guess at the structure, which DFT may not use (5 atoms): 7 s on 4 vCPUs (Intel Xeon).", "The learned potential PET-OMat, screening and relaxations of candidate slabs, 3 runs (at most 112 atoms): from 29 s (1 face) to 78 s (14 faces) on 16 vCPUs, summing to 2.7 min.", "r²SCAN relaxation in a fixed cell, 5 runs (cell with vacuum): from 10 s (10 atoms, 121 k-points, 5 steps) to 2.4 min (30 atoms, 44 k-points, 7 steps) on 16 vCPUs (Intel Xeon), summing to 8.7 min.", "r²SCAN single point, 4 runs: from 43 s (10 atoms, 289 k-points, cell with vacuum) to 1.9 min (5 atoms, 2,499 k-points) on 4 vCPUs (Intel Xeon), summing to 5.5 min.", "r²SCAN single point, 6 runs: from 28 s (10 atoms, 1,224 k-points) to 2.1 min (60 atoms, 51 k-points, cell with vacuum) on 16 vCPUs, summing to 7.2 min.", "Together these used 5.3 vCPU-hours.", "These runs were for 5 cuts of its faces together."]}}